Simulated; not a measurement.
{"formula": "Zn4SeS3", "space_group": "P-43m", "property": "barrier to an ion's migration", "of": {"ion": "Zn", "charge": 2, "mechanism": "vacancy", "path": "the easiest"}, "method": {"name": "HSE06 in a supercell, on paths from nudged elastic bands in the learned potential PET-MAD", "program": "The DFT code, with UPET 0.3.1 and ASE 3.30 for the paths", "known_error": "In our tests on 21 barriers of charged defects in insulators, nearly all of them vacancies, HSE06 missed the measured one by 0.16 eV on average and was too low in 17, where r²SCAN missed by 0.13 eV."}, "notes": ["The barrier is the least energy, above the lowest form of one isolated vacancy, at which the hops that were found join into an endless path. The energy to make the vacancy, its binding to other defects, and zero-point motion are left out.", "The supercell has 64 atoms and repeats every 10.9 Å, with the crystal's lattice held. The vacancy is made by removing Zn²⁺, against a uniform background charge, so no polaron goes with it. The lattice is r²SCAN's, and HSE06's own could give another barrier. The potential has no notion of charge, so its own energies may be those of another charge.", "The potential's own values, the neighbours at the saddle and the size corrections come from structures that the learned potential PET-MAD relaxed and DFT didn't. The potential was trained on r²SCAN, and has no notion of charge.", "Each energy has its own size correction, for the strain between the defect and its periodic copies, which the potential finds in a cell of 256 atoms. By a sum over point charges, the charge's interaction with its copies makes the barrier too high by about 0.6 eV divided by the static permittivity, which wasn't calculated.", "HSE06 samples the supercell's whole zone with one special k-point.", "Fixed settings of the search for hops, unless a run says otherwise: BFGS relaxes the defect's forms to 0.015 eV/Å or for 150 steps, whichever comes first. A band starts with 5 to 9 images between its ends, and has springs of 1 eV/Å² and the improved tangent. FIRE moves it to 0.3 eV/Å or for 25 steps, and then, with its top image climbing and looser limits for the others, to 0.04 eV/Å or for 80 steps. A band that passes a resting place is split there. A top image that hasn't settled is then moved on its own, by BFGS. A hop is given up if its ends relax to other places, if over 0.12 eV/Å is left on its top image, or if an atom jumps over 2.2 Å between images. In a larger cell BFGS relaxes each form and saddle to 0.01 eV/Å or for 110 steps, with a saddle kept from moving along its band. Any band still running 120 minutes into the search is stopped, and so is any relaxation at 180 minutes.", "Fixed settings of DFT's correction of a hop: it takes up to 10 quasi-Newton steps, which start from the potential's force constants and move no atom over 0.2 Å. They end once the next is predicted to change the energy by under 0.02 eV, or 0.06 after the last that is allowed, and that change is added. A saddle whose first forces reach 0.15 eV/Å (rms) is also tested by a step off it, if any step is left. HSE06 takes its own such steps after the semilocal functional's, from that one's geometry and force constants wherever it has settled the cell.", "The remaining notes are on the crystal's structure and ground state.", "The gap in r²SCAN is typically 20 to 30% too narrow, by our tests."], "caution": "Some of these results are doubtful; see the notes after them.", "values": {"barrier_eV": 1.08, "path_crosses_the_crystal": "in all three directions", "hops_calculated_in_DFT": [{"between": "two Zn sites", "length_Å": 3.86, "direction": "along ⟨110⟩", "saddle_above_the_lowest_form_eV": 1.08}], "neighbours_of_the_moving_ion": {"at_the_limiting_saddle": "1 S at 2.21 Å and 2 Se at 2.65 Å", "nearest_other_atom_there": "S at 2.70 Å", "nearest_S_there_had_they_not_moved": "1.95 Å", "nearest_S_when_it_is_on_its_lattice_site": "3 at 2.34 Å"}, "size_correction_in_the_barrier_eV": -0.07, "by_the_learned_potential_alone": {"barrier_eV": 1.16, "energies_along_the_limiting_hop_without_size_correction_eV": [0.0, 0.22, 0.64, 1.03, 1.23, 1.08, 0.68, 0.23, 0.0], "limiting_hop_bows_by_Å": 0.7}}, "structure": {"cell": {"a": 5.459}, "sites": [["Zn", "4e", 0.2563, 0.2563, 0.2563], ["Se", "1a", 0, 0, 0], ["S", "3c", 0, 0.5, 0.5]], "relaxed_in": "r²SCAN", "starting_structure": "an ordered model of a disordered alloy, made by putting other elements into a structure from the Materials Project or the Crystallography Open Database and relaxing it with the learned potential PET-OMat"}, "ground_state": {"method": "r²SCAN", "program": "dft", "energy_above_hull_meV_per_atom": 8, "magnetic_order": "none"}, "notes_on_the_results": {"notes": ["For the saddle, DFT's energy is that of a structure which the potential relaxed and DFT didn't, since DFT's forces on it were already small.", "For comparison, r²SCAN by the DFT code puts the limiting saddle 1.10 eV above the same form of the vacancy, with the same correction for the cell's size, where HSE06 has 1.08. The semilocal functional's forces were already small for the vacancy and the saddle, which it left as the potential had relaxed them.", "On the vacancy as the potential had relaxed it, HSE06 found forces of 0.08 eV/Å (rms), and took 1 step, which moved atoms by up to 0.03 Å. On the saddle as the potential had relaxed it, HSE06 found forces of 0.07 eV/Å (rms), so small that the gain from relaxing was only estimated.", "In the supercell the potential has 1.23 eV for the saddle that limits its own easiest path, and on the same structures, with no atom moved, a second potential, PET-OMat, has 1.12 eV.", "The search follows a limited number of forms and hops, and can miss a lower path. Of 4 candidate hops, 3 were followed to a saddle."]}, "run_times": {"this_property": ["HSE06 single point, 4 runs: from 7 s (8 atoms, 32 k-points) to 81 s (63 atoms, 1 k-point, charged cell) on 16 vCPUs (AMD EPYC), summing to 3.6 min.", "r²SCAN single point, 3 runs: from 11 s (8 atoms, 32 k-points) to 42 s (63 atoms, 1 k-point, charged cell) on 4 vCPUs (Intel Xeon), summing to 95 s.", "The learned potential PET-MAD, relaxations and nudged elastic bands for a vacancy's hops (63 atoms, at least 3 paths, minima and saddles relaxed again with 255 atoms): 3.2 min on 16 vCPUs (AMD EPYC).", "The learned potential PET-MAD, finite-difference Hessian to precondition DFT's steps, 2 runs (63 atoms): 55 s each on 4 vCPUs (AMD EPYC).", "Together these used 2.0 vCPU-hours."]}}